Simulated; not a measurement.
{"formula": "NaGdCu2F8", "space_group": "I422", "property": "effective masses", "method": {"name": "r²SCAN without spin–orbit coupling or phonons, as the bare bands' conductivity masses, averaged over each edge's carriers at 300 K", "program": "The DFT code and BoltzTraP2 26.3.1"}, "notes": ["A carrier's mass is the harmonic mean over directions.", "The distance to the next band is the least at one k-point, among the states within 0.1 eV of the edge.", "A density-of-states mass is that of one band with both spins which would hold as many carriers.", "Spin–orbit coupling on its heavy atoms can change the masses markedly.", "The moments are held in their order, which a real crystal may have lost at 300 K. Another order, even of nearly the same energy, can halve or double a heavy mass.", "Values are capped at 50 mₑ. A heavier mass is only rough, and the interpolation's noise can make it far too light.", "Coordinates of k are in the reciprocal axes of the conventional cell.", "The remaining notes are on the crystal's structure and ground state.", "r²SCAN can choose the wrong magnetic order, or give one to a crystal that really has none."], "caution": "Some of these results are doubtful; see the notes after them.", "values": {"electron_mass_mₑ": 3.7, "electron_masses_by_direction_mₑ": {"in the ab plane": 5.8, "along c": 2.1}, "electron_density_of_states_mass_mₑ": 3.7, "effective_density_of_conduction_states_at_300_K_per_cm3": 1.8e+20, "conduction_bottom_at": "zone-boundary point k = (0.5, 0.5, 0)", "distance_to_the_next_conduction_band_of_its_spin_eV": 0.17, "distance_to_the_conduction_bottom_of_the_other_spin_eV": 2.73, "hole_mass_mₑ": 24, "hole_masses_by_direction_mₑ": {"in the ab plane": 19, "along c": "over 50"}, "hole_density_of_states_mass_mₑ": 9.4, "effective_density_of_valence_states_at_300_K_per_cm3": 7.2e+20, "valence_top_at": "zone-boundary point k = (0, 0, 1)", "distance_to_the_next_valence_band_of_its_spin_eV": 0.0, "distance_to_the_valence_top_of_the_other_spin_eV": 0.19}, "structure": {"cell": {"a": 5.396, "c": 10.324}, "sites": [["Na", "2a", 0, 0, 0], ["Gd", "2b", 0, 0, 0.5], ["Cu", "4d", 0, 0.5, 0.25], ["F", "16k", 0.1711, 0.3147, 0.6227]], "relaxed_in": "r²SCAN", "starting_structure": "a calculated one from the Materials Project"}, "ground_state": {"method": "r²SCAN", "program": "dft", "energy_above_hull_meV_per_atom": 0, "magnetic_order": "ferrimagnetic", "kind_of_order_is_decided_in_this_method": false}, "notes_on_the_results": {"notes": ["Holes, whose edge lies at the zone-boundary point k = (0, 0, 1): 19.1 mₑ in the ab plane and 53 along c, with a harmonic mean of 24.2. Their density-of-states mass, that of one band with both spins which would hold as many carriers as all their valleys do, is 9.41 mₑ. At the edge's own wavevector, the next band of its spin lies 0.12 eV lower. Among the states within 0.1 eV of the edge, that vertical distance falls to zero. The other spin's edge lies about 0.19 eV lower.", "HSE06 puts the valence top at zone-boundary point k = (0.5, 0.5, 0), so the holes' masses may differ from these.", "The gap of these bands, 2.12 eV, is well under HSE06's, 5.26, but HSE06 can overstate the gaps of such compounds, so either may be the nearer.", "The remaining notes are on the crystal's structure and ground state.", "The magnetic order is undecided, since the lowest states are too close to rank with confidence.", "The gap depends on the order: in r²SCAN and on the same k-points, another state, with opposed spins and no net moment, has a gap that is 0.20 eV wider.", "Without a U, the gap in r²SCAN of a compound with moments on an open d shell can be several times too narrow."], "on_the_method": {"known_error": "We have no test on magnets or on bands as narrow as its electrons' and holes', whose masses depend strongly on the functional, and whose real carriers often hop as small polarons."}}, "run_times": {"this_property": ["r²SCAN single point with band energies, 4 runs (12 atoms, 256 k-points, spin-polarised): from 16 s (bands at 160 k-points) to 51 s (bands at 320 k-points) on 16 vCPUs, summing to 2.0 min.", "BoltzTraP2, band interpolation and Boltzmann transport (12 atoms, 6 bands, 166 irreducible k-points): 4 s on 4 vCPUs (AMD EPYC).", "Together these used 32 vCPU-minutes."]}}